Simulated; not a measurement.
{"formula": "La2MnAlO6", "space_group": "P4/mmm", "property": "orbital make-up of the electronic states", "method": {"name": "r²SCAN+U (U = 1.7 eV on Mn), with Löwdin's projections of the states", "program": "our DFT code", "known_error": "In our tests on eleven compounds of Cr to Ni, VASP's U, which acts on other orbitals than our DFT code's, gave the d states 1 to 9 points more of the valence edge, in one made the lowest empty state another band's, and moved the d states' centre up by up to 0.4 eV and the anion's p down by up to 0.6 in the five where those were compared, while another choice of orbitals often changes a share by 10 to 60% of itself."}, "notes": ["Our DFT code projects the states on free atoms' orbitals, made orthogonal by Löwdin's method, and our own script averages over energy, so counts and shares are approximate.", "A shell's centre is the mean energy of the middle 80% of its filled states, over all its element's atoms, and its marks are the means around their 10% and 90% points. Its count includes its share of the bonds, so a formally empty shell has one too.", "What a shell has below the lowest energy that is counted, as in the 2s bands of N, O and F, is left out, so its count can be short.", "Energies are from the Fermi level, and states are counted down to −12 eV. A shell may have gaps between its marks, so its centre is a mean and needn't be a level. Weight in a distant band can pull a mark far out, and the centre too.", "The U lowers the filled states of the shell that it acts on and raises the empty ones, so these figures depend on its size.", "Densities of states are of both spins, and are converged to about 5%, except beside narrow peaks and in dips. Those at the Fermi level are averaged over about 0.1 eV, so beside a steep edge they take in its tail.", "The rest of the states lies in shells that aren't named, such as most elements' outer s, or in no orbital, as between the atoms. Most metals' empty p shells aren't projected on, so their neighbours' counts and shares take in part of that weight.", "The d shell of La is wide enough to take in part of the neighbours' states, so its weight in the filled states and at the Fermi level can be too high.", "The f shell of La is empty in the free atom, so its count is mixed in from other states, and its weight in the filled states and at the Fermi level depends much on the projection.", "The remaining notes are on the crystal's structure and ground state.", "r²SCAN+U can choose the wrong magnetic order, or give one to a crystal that really has none."], "caution": "The crystal's structure or ground state is in some doubt; see the notes after the results.", "structure": {"cell": {"a": 3.844, "c": 7.72}, "sites": [["La", "2g", 0, 0, 0.2537], ["Mn", "1c", 0.5, 0.5, 0], ["Al", "1d", 0.5, 0.5, 0.5], ["O", "2e", 0, 0.5, 0.5], ["O", "2f", 0, 0.5, 0], ["O", "2h", 0.5, 0.5, 0.2598]], "relaxed_in": "r²SCAN+U (U = 1.7 eV on Mn)", "starting_structure": "a calculated one from the Alexandria database"}, "values": {"filled_shells": {"La 5d": {"electrons_per_atom": 1.1, "centre_eV": -5.05, "lower_mark_eV": -7.0, "upper_mark_eV": -3.2}, "La 4f": {"electrons_per_atom": 0.2, "centre_eV": -4.02, "lower_mark_eV": -6.4, "upper_mark_eV": -2.7}, "Mn 3d": {"electrons_per_atom": 4.9, "centre_eV": -4.73, "lower_mark_eV": -7.2, "upper_mark_eV": -1.5}, "Al 3p": {"electrons_per_atom": 0.6, "centre_eV": -6.26, "lower_mark_eV": -7.7, "upper_mark_eV": -4.2}, "O 2p": {"electrons_per_atom": 5.0, "centre_eV": -4.67, "lower_mark_eV": -7.1, "upper_mark_eV": -2.8}}, "states_at_the_fermi_level_per_eV_per_atom": 0.078, "mean_states_per_eV_per_atom_in_ranges_from_the_fermi_level": {"−1.5 to 0 eV": 0.062, "−0.3 to 0 eV": 0.068, "0 to 0.3 eV": 0.088, "0 to 1.5 eV": 0.054}, "shares_at_the_fermi_level_percent": {"Mn 3d": 51, "O 2p": 41, "Al 3p": 1, "the rest": 6}, "states_at_the_fermi_level_per_eV_per_atom_of_its_element": {"La 5d": 0.001, "La 4f": 0.002, "Mn 3d": 0.4, "Al 3p": 0.007, "O 2p": 0.053}}, "ground_state": {"method": "r²SCAN+U", "program": "our DFT code", "energy_above_hull_meV_per_atom": 46, "magnetic_order": "antiferromagnetic", "kind_of_order_is_decided_in_this_method": false}, "notes_on_the_results": {"notes": ["Within 1.5 eV of the Fermi level the density of states, per eV and atom and averaged over about 0.1 eV, is highest (0.09) at +0.15 eV. It stays above half of that from −1.53 to +0.33 eV, which reaches beyond those 1.5 eV. Within 1.5 eV of the Fermi level it is lowest (0.030) at +0.45 eV.", "The remaining notes are on the crystal's structure and ground state.", "The magnetic order is undecided, since the lowest states are too close to rank with confidence.", "The Mn ions lie on a symmetry axis and, by a rough count from the net moment, may have their d level partly filled, and no run started from a Jahn–Teller distortion that alternates from ion to ion. So r²SCAN+U could have missed a gap that needs such a distortion, or an order of the orbitals or charges.", "The electrons with a U may settle in several states, and this is the lowest that a search found in this cell.", "The crystal comes out as a metal with its U, which suits insulators: a U favours moments, and an order of charges or orbitals that would open a gap can be missed."]}, "run_times": {"this_property": ["Our DFT code, r²SCAN+U single point with density of states (20 atoms, 243 k-points, 1,445-point k-mesh for the density of states, spin-polarised): 36 s on 16 vCPUs (AMD EPYC)."]}}